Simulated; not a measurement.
{"formula": "Cd3NpO6", "space_group": "R-3", "property": "effective masses", "method": {"name": "r²SCAN without spin–orbit coupling or phonons, as the bare bands' conductivity masses, averaged over each edge's carriers at 300 K", "program": "The DFT code and BoltzTraP2 26.3.1"}, "notes": ["A carrier's mass is the harmonic mean over directions.", "The distance to the next band is the least at one k-point, among the states within 0.1 eV of the edge.", "A density-of-states mass is that of one band with both spins which would hold as many carriers.", "The moments are held in their order, which a real crystal may have lost at 300 K. Another order, even of nearly the same energy, can halve or double a heavy mass.", "Values are capped at 50 mₑ. A heavier mass is only rough, and the interpolation's noise can make it far too light.", "In reality an actinide's 5f bands are much changed by spin–orbit coupling and by correlation, which are left out, so the figures for any edge that is made of them are only a rough guide.", "Coordinates of k are in the reciprocal axes of the conventional cell.", "The remaining notes are on the crystal's structure and ground state.", "A partly filled 5f shell has several states in r²SCAN, and a calculation can end in one that is up to 0.1 eV per atom above the lowest, with another gap and another ranking of the magnetic orders.", "The ground state's moments on neptunium are the spins alone, without the orbital moments that spin–orbit coupling brings. The real moments on neptunium, and their order, may be quite different, or they may vanish.", "r²SCAN puts the filled 5f levels of neptunium too high and the empty ones too low, so the real gap may be much wider than r²SCAN's, as it was by 1.5 to 2 eV in our tests of three dioxides.", "With spin–orbit coupling a gap in r²SCAN is usually too narrow, so it needn't be nearer the real one than the gap without.", "r²SCAN can choose the wrong magnetic order, or give one to a crystal that really has none."], "caution": "Some of these results are doubtful; see the notes after them.", "structure": {"cell": {"a": 9.446, "c": 11.147}, "sites": [["Cd", "18f", 0.0407, 0.2692, 0.2088], ["Np", "3a", 0, 0, 0], ["Np", "3b", 0, 0, 0.5], ["O", "18f", 0.0223, 0.1844, 0.8872], ["O", "18f", 0.0241, 0.1967, 0.4003]], "relaxed_in": "r²SCAN", "starting_structure": "a calculated one from the Alexandria database"}, "values": {"electron_mass_mₑ": 25, "electron_masses_by_direction_mₑ": {"in the ab plane": 29, "along c": 19}, "electron_density_of_states_mass_mₑ": 16, "effective_density_of_conduction_states_at_300_K_per_cm3": 1.7e+21, "conduction_bottom_at": "zone-boundary point k = (0.5, 0.5, 0)", "distance_to_the_next_conduction_band_of_its_spin_eV": 0.0, "distance_to_the_conduction_bottom_of_the_other_spin_eV": 0.04, "hole_mass_mₑ": "over 50", "hole_masses_by_direction_mₑ": {"in the ab plane": "over 50", "along c": "over 50"}, "hole_density_of_states_mass_mₑ": 24, "effective_density_of_valence_states_at_300_K_per_cm3": 2.9e+21, "valence_top_at": "zone-boundary point k = (0.5, 0.5, 0)", "distance_to_the_next_valence_band_of_its_spin_eV": 0.46, "distance_to_the_valence_top_of_the_other_spin_eV": 0.12}, "ground_state": {"method": "r²SCAN", "program": "dft", "energy_above_hull_meV_per_atom": 0, "magnetic_order": "ferrimagnetic", "kind_of_order_is_decided_in_this_method": false}, "notes_on_the_results": {"notes": ["Holes, whose edge lies at the zone-boundary point k = (0.5, 0.5, 0): 940 mₑ in the ab plane and 620 along c, with a harmonic mean of 800. Their density-of-states mass, that of one band with both spins which would hold as many carriers as all their valleys do, is 23.9 mₑ. At the edge's own wavevector, the next band of its spin lies 0.49 eV lower. Among the states within 0.1 eV of the edge, that vertical distance falls to about 0.46 eV. The other spin's edge lies about 0.12 eV lower.", "The gap of these bands, 2.14 eV, is well under HSE06's, 3.73, so their edges may be other states than the real ones, or have other shapes.", "The remaining notes are on the crystal's structure and ground state.", "The magnetic order is undecided, since the lowest states are too close to rank with confidence. Its opposed Np moments are equal, as in an antiferromagnet, and it counts as ferrimagnetic only because no symmetry relates their sites."], "on_the_method": {"known_error": "We have no test on magnets or on bands as narrow as its electrons' and holes', whose masses depend strongly on the functional, and whose real carriers often hop as small polarons."}}, "run_times": {"this_property": ["r²SCAN single point with band energies, 5 runs (20 atoms, 128 k-points, spin-polarised): from 50 s (bands at 35 k-points) to 2.8 min (bands at 320 k-points) on 16 vCPUs (Intel Xeon), summing to 9.1 min.", "BoltzTraP2, band interpolation and Boltzmann transport (20 atoms, 19 bands, 221 irreducible k-points): 8 s on 4 vCPUs (AMD EPYC).", "Together these used 2.4 vCPU-hours."]}}